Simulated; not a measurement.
{"formula": "NaTlCdF6", "space_group": "P4_2nm", "property": "refractive index and optical absorption", "method": {"name": "r²SCAN by independent particles, moved to HSE06's gap, without excitons, local fields, phonons or spin–orbit coupling", "program": "dft", "known_error": "In our tests on 54 crystals with direct gaps over 1.2 eV, it missed the refractive index measured below the gap by 3% on average, while Abbe numbers were about a quarter too high, and absorption near the edge was often only half the measured."}, "notes": ["If p, d or f levels of Tl form a band edge, spin–orbit coupling mixes them, which can brighten a weak or forbidden transition, though not one that parity forbids, and can shrink the spread between polarisations.", "The onsets rest on HSE06's gap, which is too narrow in such halides, and leave out excitons, which lower a real edge and so take back part of that error. In our tests on five, that gap lay from 1.5 eV under the measured edge of absorption to 0.3 above it.", "The remaining notes are on the crystal's structure and ground state.", "The gap of a halide in r²SCAN is typically 25 to 35% too narrow, by our tests."], "structure": {"cell": {"a": 5.107, "c": 10.48}, "sites": [["Na", "2a", 0, 0, 0], ["Tl", "2a", 0, 0, 0.334], ["Cd", "2a", 0, 0, 0.6666], ["F", "4c", 0.1892, 0.1892, 0.4963], ["F", "4c", 0.1939, 0.1939, 0.1747], ["F", "4c", 0.1997, 0.1997, 0.8298]], "relaxed_in": "r²SCAN", "starting_structure": "a calculated one from the Alexandria database"}, "values": {"refractive_index_at_long_wavelengths": 1.53, "electronic_permittivity": 2.33, "refractive_index_at_589_nm": 1.54, "refractive_index_at_589_nm_by_polarisation": {"across c": 1.53, "along c": 1.56}, "birefringence_at_long_wavelengths": 0.031, "birefringence_at_589_nm": 0.032, "abbe_number": 44, "onset_of_direct_absorption_at_1_per_μm_eV": 5.24, "onset_above_band_gap_eV": 0.64, "onset_of_direct_absorption_at_10_per_μm_eV": 5.83, "direct_absorption_at_589_nm_per_μm": 0, "efficiency_of_an_ideal_solar_cell_0.5_μm_thick_by_direct_absorption_percent": 0.0}, "ground_state": {"method": "r²SCAN", "program": "dft", "energy_above_hull_meV_per_atom": 25, "magnetic_order": "none"}, "notes_on_the_results": {"notes": ["Every transition is moved up by 1.34 eV, which makes the least direct gap 4.91 eV, as in HSE06. The band gap in HSE06 is 4.61 eV, and without phonons nothing is absorbed between the two.", "The transition across r²SCAN's least direct gap, at Γ, is forbidden or nearly so: its Kane energy 2|p|²/m is under 0.01 eV. The first transition at that point whose mean Kane energy is 1 eV or more lies 0.68 eV higher.", "Direct absorption that is under 1 per μm, but can still matter in a thick piece, begins at the least direct gap of 4.91 eV.", "Some polarisation reaches 1 per μm at 5.20 eV, and at 5.35 eV all of them do, a spread of 0.16 eV. By axis, it is first reached at 5.20 eV across c and 5.35 eV along c.", "Up to 12 eV, the mean ε₂, smoothed by 0.1 eV, has peaks of 1.5 at 6.9 eV, 1.5 at 8.6 eV, 1.1 at 9.4 eV and 1.3 at 11.7 eV."]}, "run_times": {"this_property": ["HSE06 single point with band energies (18 atoms, 18 k-points, bands at 5 k-points): 25 s on 16 vCPUs (Intel Xeon).", "r²SCAN single point with independent-particle optics (18 atoms, 64 k-points, 142 bands, k·p interpolation between the k-points): 89 s on 4 vCPUs (Intel Xeon).", "r²SCAN single point with independent-particle optics (18 atoms, 64 k-points, 1 k-point for the optics, 33 empty bands): 33 s on 4 vCPUs (Intel Xeon).", "Together these used 15 vCPU-minutes."]}}